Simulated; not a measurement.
{"formula": "Rb2Bi2(SeO3)3F2", "space_group": "Cm", "property": "point defect", "of": {"defect": "Nd on Bi's site", "site": ["Bi", "2a", 0.1151, 0, 0.5226]}, "method": {"name": "HSE06 supercell at one k-point, with the atoms held where r²SCAN left them after a search in PBEsol, and corrected for its size, with the 4f electrons of Nd held in the core, as many as Nd³⁺ has", "program": "VASP 6.6.1, with our DFT code for the band gap and the permittivities, and pydefect 0.10.1 for the correction", "known_error": "This sort of defect wasn't checked systematically, but donors' levels deeper than 0.1 eV were 0.3 eV from measured ones on average, and anion vacancies' 0.5 eV; any level at which the 4f shell of Nd gains or loses an electron is missing, and so is any charge that needs one."}, "notes": ["An electron that might trap itself beside it wasn't sought.", "The remaining notes are on the crystal's structure and ground state.", "With spin–orbit coupling a gap in r²SCAN is usually too narrow, so it needn't be nearer the real one than the gap without."], "caution": "Some of these results are doubtful; see the notes after them.", "values": {"stable_charges": null, "transition_levels": null}, "structure": {"cell": {"a": 13.189, "b": 5.971, "c": 7.719, "beta": 92.91}, "sites": [["Rb", "2a", 0, 0, 0], ["Rb", "2a", 0.4246, 0, 0.3419], ["Bi", "2a", 0.1151, 0, 0.5226], ["Bi", "2a", 0.7115, 0, 0.1821], ["Se", "2a", 0.3088, 0, 0.8973], ["Se", "2a", 0.6117, 0, 0.7498], ["Se", "2a", 0.8432, 0, 0.5623], ["O", "2a", 0.1878, 0, 0.8135], ["O", "2a", 0.5843, 0, 0.9635], ["O", "2a", 0.9415, 0, 0.4246], ["O", "4b", 0.0378, 0.2849, 0.6683], ["O", "4b", 0.2723, 0.2842, 0.4775], ["O", "4b", 0.3092, 0.2237, 0.0357], ["F", "4b", 0.0973, 0.2522, 0.2669]], "relaxed_in": "r²SCAN", "starting_structure": "a measured one from the Crystallography Open Database"}, "ground_state": {"method": "r²SCAN", "program": "our DFT code", "energy_above_hull_meV_per_atom": 0, "magnetic_order": "none"}, "notes_on_the_results": {"notes": ["Charges from +2 to −2 were calculated, in a supercell of 54 atoms whose images lie 9.8 Å apart. There, at one mean-value k-point, away from Γ, VASP relaxed 17 defect structures with PBEsol, and then, with r²SCAN, the best at each charge that the defect held. A relaxation stops, often at its first step in the second functional, once it is predicted to gain under 4 meV more in the first or 8 meV in the second, and that gain is counted. One that runs out of steps may have up to 50 meV left. The size correction (after Kumagai and Oba) uses a static permittivity of 11 to 39 by axis. Of two sites it is on the one that is lowest at a charge of 0, by 0.11 eV in PBEsol. Its other charges were started only there, and on another site its levels may differ.", "VASP then ran HSE06 on four of the defect's structures and on the perfect cell, with the atoms held. Those are the states that were stable in r²SCAN or might become so, and the hybrid hasn't tested any other charge. The valence-band top is the perfect cell's highest level, moved by r²SCAN's step from its k-point to the true top, and the gap of 4.5 eV is HSE06's by our DFT code. These values leave out spin–orbit coupling, which narrows the ground state's gap by 0.69 eV.", "Its levels in HSE06 aren't settled, since the study in r²SCAN, with self-interaction taken out, traps a hole on it, and the hybrid binds it less than that study does, and by under 0.6 eV if at all, on a structure from that study.", "Counting from the valence-band top, the study from r²SCAN's energies, in the same gap, has (+1/0) at 0.76 eV; (0/−2) at 3.13 eV. That study's energy at a charge of +1 isn't plain r²SCAN's, whose self-interaction tends to spread a carrier. The trapped hole's energy is taken from its orbital, as calculated in the same structure without that carrier. Not all of that study's levels are settled.", "These further numbers aren't settled. By HSE06's own states, at +1, 0, −1 and −2, (+1/0) lies 0.44 eV above the valence-band top, and (0/−2) lies 1.33 eV below the conduction-band bottom.", "The remaining notes are on the crystal's structure and ground state.", "Without spin–orbit coupling, a wide gap in r²SCAN of an oxide of Bi is typically within about 10% of the measured edge of absorption."]}, "run_times": {"this_property": ["Our DFT code, r²SCAN single point (18 atoms, 36 k-points): 13 s on 4 vCPUs (AMD EPYC).", "Our DFT code, HSE06 single point with band energies (18 atoms, 30 k-points, bands at 3 k-points): 82 s on 16 vCPUs (AMD EPYC).", "Our DFT code, r²SCAN single point with band energies (18 atoms, 75 k-points, bands at 4 k-points): 53 s on 4 vCPUs (Intel Xeon).", "Our DFT code, r²SCAN DFPT Γ-point phonons, permittivity and Born charges with their ground state (18 atoms, 36 k-points, further k-points of its own for the field's response): 70 s on 16 vCPUs (AMD EPYC).", "pydefect, finite-size charge corrections, 25 runs: 2 to 5 s each on 4 vCPUs, summing to 61 s.", "Its runs, timed or not, include those on the perfect crystal, and the semilocal search for the defect's structures."]}}